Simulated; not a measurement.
{"property": "XPS core-level shifts at a defect", "host": "4H-SiC", "formula": "SiC", "space_group": "P6_3mc", "defect": "B on a site of C next to B on a site of Si", "symbol": "B_C–B_Si(0)", "charge": 0, "series": ["Core-level shifts of B in 4H-SiC", "Core-level shifts of the host's atoms around a guest on a site of C next to B on a site of Si in 4H-SiC"], "method": "Every value is calculated by DFT, and not measured, in the plane-wave PAW program VASP 6.6.1. The cell has 160 sites, on a lattice from r²SCAN in our DFT code, with one mean-value k-point, a cutoff of 410 eV and the PAW files B_GW, C and Si_GW. The start is the lowest state of this charge in an earlier search of many sites, shapes and spins, in r²SCAN and HSE06. Its relaxation is in the meta-GGA r²SCAN, as a closed shell. That state's bonds, charges and core levels are used to choose at most three atoms, within 5.5 Å of the defect. On that structure, r²SCAN, the screened hybrid HSE06 and the GGA PBEsol give each one's binding energy as the difference of two total energies (ΔSCF), without and with a whole core hole. Its electron leaves the cell, the valence electrons relax, and the atoms and the other core electrons are held. The hole has no spin, and there is no spin–orbit coupling. Such an energy holds a constant of the PAW file, so only its shift is given, from a reference in the same supercell. Our own code aligns each cell with the perfect one by its far atoms' core levels, and takes out the potential of a charged defect's images, as Kumagai and Oba's point charges (Phys. Rev. B 89, 195205) in the crystal's calculated static permittivity. Bader charges are from critic2, with the smooth valence density summed in the whole density's basins, so they can differ from all-electron ones. The warm-ups start from neutral atoms' density, which in a charged cell draws a harmless warning from VASP's mixer (BRMIX).", "definitions": "A positive shift is to a higher binding energy. It's that between two peaks of one sample, with one Fermi level, in the limit of few defects. A defect that moves the Fermi level also moves all the peaks together, which isn't counted. A charged defect's own potential is counted, with no screening by free carriers or by a nearby defect of the other sign. The initial-state part is from the Kohn–Sham core level in the ground state, and the screening part is the rest, which is negative where the electrons screen the hole better than at the reference. The final state is the one that an SCF with a closed shell reached, and there are no satellites, widths or intensities. Few atoms lie beside a dilute defect, so a shift doesn't show that its peak could be seen. A small v is a vacancy.", "lab_check": "This method missed its lab check, whose mark was a mean miss of 25%. On 36 shifts of a host's atom with one or two known bonds changed, r²SCAN's mean miss was 0.63 eV, or 56% of the measured shifts' mean size (59% in HSE06 and 52% in PBEsol). Of the 34 that were measured at 0.3 eV or more, it gave 33 the right sign and 1 almost no shift, but it gave the smaller shift of Si–H in silicon the wrong sign. All are lines of O, C, Si, Ge or As, so no metal's line was checked, and none was measured at a lone defect in a bulk crystal. They are of the same bond at a surface, at an interface or in a film, where its strain, screening and charge differ. Our shift was too large in 13 of the 14 where our defect was charged (mostly O–H), and too small in 15 of the 22 where it was neutral. On 6 shifts between two forms of a guest, mostly in heavily doped or implanted samples, r²SCAN's mean miss was 2.55 eV (89%), with every sign right. Most of that miss is from two shifts in SiO₂ between forms of opposite charge, which it made about 2.5 times too large.", "known_error": "In our tests in r²SCAN, a cell about twice as large moved 35 shifts at 16 charged defects by a mean 0.02 eV (1.5% of their mean size) and at most 0.08, and 12 shifts at 6 neutral ones by a mean 0.04 eV (6%) and at most 0.15, at a deep defect in silicon. A cutoff of 600 eV with harder PAW files for the light elements moved 20 shifts by a mean 0.01 eV (0.7%). Like atoms' core levels in the perfect cells differ by up to 0.04 eV, and mostly by under 0.01, so a shift of under 0.1 eV means little. Searching 61 defects again, with three times the random moves, found a lower state at 7 of their 183 stable charges (4%).", "notes": ["In our test on one pair of gas molecules, the frozen core of this PAW file for B made the B 1s shift 7% larger than all-electron ΔSCF's in PySCF."], "lines": [{"line": "B 1s", "atom": "B1", "which": "the defect's own B", "neighbours_in_r²SCAN": "3 Si at 1.92 Å", "Bader_charge_in_r²SCAN_e": -1.82, "against": "the line of B_Si(-1) in the same crystal", "note": "With the hole the far atoms feel only part of the charge that they do of a hole in the perfect crystal (61% in PBEsol). So some charge may have fallen towards that hole, or another final state may lie close by, and this shift is less sure.", "shift_eV": {"r²SCAN": -1.62, "HSE06": -1.32, "PBEsol": -1.54}, "agreement_between_methods": "The three methods agree on the sign. They span 0.30 eV, or 20% of their mean size.", "parts_in_r²SCAN_eV": {"initial_state": -1.1, "screening": -0.52}, "alignment_and_images_included_in_r²SCAN_eV": 0.34, "reference_sites_in_r²SCAN": [{"neighbours": "4 C at 1.77 to 1.78 Å", "Bader_charge_e": 1.7}]}, {"line": "B 1s", "atom": "B2", "which": "the defect's own B", "neighbours_in_r²SCAN": "3 C at 1.64 to 1.65 Å", "Bader_charge_in_r²SCAN_e": 1.75, "against": "the line of B_Si(-1) in the same crystal", "shift_eV": {"r²SCAN": 0.88, "HSE06": 1.02, "PBEsol": 0.74}, "agreement_between_methods": "The three methods agree on the sign. They span 0.28 eV, or 32% of their mean size.", "parts_in_r²SCAN_eV": {"initial_state": 0.9, "screening": -0.02}, "alignment_and_images_included_in_r²SCAN_eV": 0.34, "reference_sites_in_r²SCAN": [{"neighbours": "4 C at 1.77 to 1.78 Å", "Bader_charge_e": 1.7}]}, {"line": "C 1s", "atom": "C3", "which": "the C whose bonds the defect changes most, or one of several such, which is on or near a site of its own, 1.6 Å from the nearest part of the defect", "neighbours_in_r²SCAN": "1 B at 1.64 Å and 3 Si at 1.92 to 1.93 Å", "Bader_charge_in_r²SCAN_e": -2.58, "against": "the line of C on the same kind of site in the perfect crystal", "shift_eV": {"r²SCAN": 0.28, "HSE06": 0.3, "PBEsol": 0.25}, "shift_from_the_mean_line_of_all_its_sites_eV": {"r²SCAN": 0.3, "HSE06": 0.32, "PBEsol": 0.28}, "agreement_between_methods": "The three methods agree on the sign. They span 0.05 eV, or 18% of their mean size.", "parts_in_r²SCAN_eV": {"initial_state": 0.4, "screening": -0.12}, "alignment_and_images_included_in_r²SCAN_eV": -0.07, "reference_sites_in_r²SCAN": [{"share": 0.5, "neighbours": "4 Si at 1.88 to 1.90 Å", "Bader_charge_e": -2.73, "shift_from_the_mean_eV": -0.03}, {"is_this_atom's": true, "share": 0.5, "neighbours": "4 Si at 1.89 Å", "Bader_charge_e": -2.73, "shift_from_the_mean_eV": 0.03}]}], "structure_in_r²SCAN": {"shape": "One B lies on a 4-fold site of C, with 3 Si at 1.92 Å. One B lies 0.43 Å from a 4-fold site of Si, with 3 C at 1.64 to 1.65 Å. Those two atoms are 2.53 Å apart. The site of C that holds B is of kind 2 of 2, which has 4 Si at 1.89 Å in the perfect crystal. The site of Si that holds B is of kind 2 of 2, which has 4 C at 1.89 to 1.90 Å in the perfect crystal.", "largest_force_eV_per_Å": 0.02, "triplet_above_the_closed_shell_at_this_structure_and_k_point_eV": 1.26, "nearest_and_most_shifted_atoms": {"columns": "atom, x, y and z (Å from the defect's middle), Bader charge (e), and initial-state shift (eV; B 1s, C 1s and Si 2p) from its own site in the perfect crystal, or for one of the defect's own atoms from its reference", "rows": ["B1 -0.002 -1.193 -0.421 -1.82 -1.10", "B2 0.002 1.193 0.422 +1.75 +0.90", "C3 -1.411 1.608 -0.297 -2.58 +0.40", "C4 1.414 1.615 -0.296 -2.59 +0.34", "C5 0.001 0.834 2.029 -2.59 +0.31", "Si6 -0.001 -0.971 -2.330 +2.62 -0.60", "Si7 -1.628 -1.897 0.321 +2.60 -0.59", "Si8 1.626 -1.895 0.324 +2.59 -0.56", "Si9 1.522 3.449 0.287 +2.70 +0.13", "Si10 -1.521 3.447 0.289 +2.69 +0.17", "Si11 1.538 1.672 2.778 +2.72 +0.01", "Si12 -1.539 1.670 2.779 +2.72 +0.02", "C13 -1.553 -3.679 -0.354 -2.69 +0.11", "C14 1.551 -3.683 -0.352 -2.68 +0.17", "C15 0.000 -2.788 -2.886 -2.69 +0.07", "Si16 3.034 0.777 0.299 +2.71 +0.03", "Si17 -0.001 -0.970 2.727 +2.70 +0.22"]}, "references": {"B_Si(-1)": "One B lies on a 4-fold site of Si, with 4 C at 1.77 to 1.78 Å. The site of Si that holds B is of kind 2 of 2, which has 4 C at 1.89 to 1.90 Å in the perfect crystal."}, "primitive_cell_Å": ["3.0779 0.0000 0.0000", "-1.5390 2.6655 0.0000", "0.0000 0.0000 10.0772"], "supercell_matrix": [[0, 4, 0], [2, -1, -1], [-5, -2, 0]], "nearest_image_Å": 12.3}, "run_times": ["r²SCAN relaxation in VASP, with core levels and a triplet's single point, 2 runs (160 atoms): 277 to 449 s each on 16 vCPUs (AMD EPYC).", "r²SCAN relaxation of the perfect cell in VASP, with core levels and Bader charges (160 atoms): 369 s on 16 vCPUs (AMD EPYC).", "r²SCAN single point in VASP, and its Bader charges in critic2, 3 runs (160 atoms): 135 to 231 s each on 16 vCPUs (AMD EPYC).", "r²SCAN single points without a core hole and with each, in VASP, from a semilocal warm-up, 3 runs (160 atoms): 444 to 1,293 s each on 16 vCPUs (AMD EPYC, Intel Xeon).", "HSE06 single point without a core hole, in VASP, from a semilocal warm-up, 3 runs (160 atoms): 400 to 651 s each on 16 vCPUs (AMD EPYC, Intel Xeon).", "HSE06 single point with a core hole, in VASP, from a semilocal warm-up, 6 runs (160 atoms): 372 to 850 s each on 16 vCPUs (AMD EPYC).", "PBEsol single points without a core hole and with each, in VASP, from a semilocal warm-up, 3 runs (160 atoms): 192 to 335 s each on 16 vCPUs (AMD EPYC).", "PBEsol single point without a core hole, in VASP, from a semilocal warm-up (160 atoms): 72 s on 16 vCPUs (AMD EPYC)."]}